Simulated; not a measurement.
{"formula": "Ti3VN4", "space_group": "Pm-3m", "property": "electric field gradients and quadrupole couplings", "method": {"name": "r²SCAN", "program": "dft", "known_error": "In our tests on 74 crystals, none a known magnet or with a U, 83 quadrupole couplings lay typically 10% from the measured ones, but small ones can be far off, and in four salts with nearly degenerate d orbitals Fe's Mössbauer splittings were mostly 1.6 to 3 times too large."}, "notes": ["The gradients are for atoms at rest. Vzz is the tensor's principal value of largest size. A coupling is the size of eQVzz/h, for the isotope's tabulated quadrupole moment Q (Stone, IAEA, INDC(NDS)-0833, 2021). A site's number counts its element's sites in the structure's order.", "The gradients are those of the magnetic state, whose order, uneven filling of the orbitals or slight distortion can give a site a gradient or an asymmetry that the structure's symmetry forbids. Where it makes a site's atoms differ, the largest is given. An NQR line leaves out the hyperfine field of that order, which would split it.", "The remaining notes are on the crystal's structure and ground state.", "r²SCAN can give a metal moments that are too large, or that the real one lacks, and can choose the wrong order."], "caution": "Some of these results are doubtful; see the notes after them.", "structure": {"cell": {"a": 4.22}, "sites": [["Ti", "3c", 0, 0.5, 0.5], ["V", "1a", 0, 0, 0], ["N", "1b", 0.5, 0.5, 0.5], ["N", "3d", 0.5, 0, 0]], "relaxed_in": "r²SCAN", "starting_structure": "an ordered model of a disordered alloy, made by putting other elements into a structure from the Materials Project or the Crystallography Open Database and relaxing it with the learned potential PET-OMat"}, "values": {"sites": {"Ti": {"Vzz_1e21_V_per_m2": -0.87, "asymmetry": 0.0, "isotope": "49Ti", "quadrupole_coupling_size_MHz": 5.18, "highest_NQR_line_MHz": 1.11}, "V": {"Vzz_1e21_V_per_m2": 0.0}, "N1": {"Vzz_1e21_V_per_m2": 0.0}, "N2": {"Vzz_1e21_V_per_m2": 1.06, "asymmetry": 0.0, "Vzz_axis": "along ⟨100⟩ (towards a neighbouring V)", "isotope": "14N", "quadrupole_coupling_size_MHz": 0.525, "highest_NQR_line_MHz": 0.394}}}, "ground_state": {"method": "r²SCAN", "program": "dft", "energy_above_hull_meV_per_atom": 1, "magnetic_order": "antiferromagnetic"}, "notes_on_the_results": {"notes": ["By Löwdin's projections, N2's p orbital along the axis of Vzz holds 1.42 electrons, and the two across it 1.45 each on average. These counts move charge from anions to cations, so they compare only between sites with like neighbours, and to about 0.03 electron. In our tests an imbalance of under 0.2 electron followed the gradient poorly.", "At Ti, a coarser mesh of k-points may change the gradient by up to a quarter, or by 0.04 × 10²¹ V/m² where it is small."]}, "run_times": {"this_property": ["r²SCAN single point with electric field gradients, 2 runs (16 atoms, spin-polarised): 15 s (11×11×11 k-mesh) and 15 s (9×9×9 k-mesh) on 16 vCPUs (AMD EPYC).", "r²SCAN single point (16 atoms, 9×9×9 k-mesh, spin-polarised): 9 s on 16 vCPUs (AMD EPYC).", "Together these used 10 vCPU-minutes."]}}